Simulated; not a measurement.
{"property": "how strain changes a hop's barrier", "host": "polar Hf0.5Zr0.5O2 with its cations ordered", "formula": "HfZrO4", "defect": "an interstitial Mg", "symbol": "Mg_i", "method": "Plane-wave PAW DFT in our DFT code, in a supercell of 144 sites with one k-point away from Γ, Gaussian smearing of 0.01 eV and no symmetry, at 0 K and without vibrations, dispersion or spin–orbit coupling. The starts are the lowest form and the highest saddle of the lowest path for long-range travel that a search with elastic bands had found in r²SCAN, without strain and with an older build. r²SCAN relaxed the atoms to 0.005 eV/Å without strain, and to 0.01 at each strain of the series. The saddle, to twice those forces, came from a minimum-mode search that tested its curvature and order once but not its ends, and was mostly followed by relaxations across that mode and our own Newton steps along it. HSE06 and PBEsol each moved the atoms again, without strain. Each method has its own lattice and elastic constants, and its cutoff's middle is 570 eV in r²SCAN, 510 eV in HSE06 and 510 eV in PBEsol. Each relaxed cell was searched for lower electronic states. A strained one starts from the unstrained structure and magnetic order, so another form may come lower under strain. Dipoles come from the stress less the perfect supercell's, averaged over the defect's own symmetry. Charged formation energies have Kumagai and Oba's correction, with r²SCAN's static permittivity and its slope in the strain. Their dipoles take the band edge's own slope, in place of the program's estimated offset. A barrier is a plain difference of energies.", "known_error": "This kind missed its check against measurements. The main methods missed five measured migration volumes, all small, by 93% of their mean size on average. Only one was in a host with a gap, germanium, where r²SCAN has the right sign but over twice the size. No saddle's anisotropy was checked. A migration volume can depend on the supercell's size, mostly in oxides and Ge. In r²SCAN a larger supercell changed 13 of 77 migration volumes by over 10% and 0.5 Å³, with a median of 19% among those. Ten of them were among the 32 in oxides, and two among the five in Ge.", "definitions": "Strain and stress are positive in tension. The conventional cell's a lies along x and its b in the plane of x and y, and tensors are listed as xx, yy, zz, yz, xz and xy. The elastic dipole is minus the formation energy's slope in the strain, with the atoms' chemical potentials fixed. The relaxation volume is that energy's slope in the pressure, where 1 Å³ is 6.24 meV/GPa. It's the crystal's change of volume at a fixed number of sites. An atom's listed neighbours are only its nearest, and may leave out bonds that are over about a tenth longer. A charged defect's values depend on where its electrons go, and have the Fermi level tied to the valence band's top unless they name the conduction band. Where a strain splits either edge, dipoles and slopes take its mean. The barrier is the saddle's energy over the lowest form's, which needn't lie beside it, and leaves out the defect's formation. The migration dipole is the saddle's less the mean over the lowest form's orientations, and a positive migration volume means that pressure raises the barrier. Under biaxial strain the crystal is a film on the named plane with a free face, and under uniaxial stress a bar along the named direction with free sides, both by linear elasticity.", "notes": ["Another saddle on the path lay within 0.15 eV of this one, and could become the highest under strain.", "Another form lay within 0.15 eV of the lowest, and could fall below it under strain.", "This charge needn't be the stable one at a given Fermi level.", "Without strain, one such path runs only along one line, or any equivalent one, and the search found none as low that spreads further.", "At a biaxial strain of -2% in r²SCAN, the saddle may have changed its form, as an atom moved 0.36 Å."], "host_crystal": {"space_group": "Pc", "a_b_c_Å": {"r²SCAN": [5.265, 5.051, 5.078], "HSE06": [5.256, 5.046, 5.072], "PBEsol": [5.242, 5.034, 5.056]}, "β_in_r²SCAN_degrees": 90.2, "volume_per_atom_Å3": {"r²SCAN": 11.25, "HSE06": 11.21, "PBEsol": 11.12}, "bulk_modulus_GPa": {"r²SCAN": 214, "HSE06": 215, "PBEsol": 215}, "elastic_constants_in_r²SCAN_GPa": {"C11": 374, "C12": 143, "C13": 108, "C15": -1, "C22": 404, "C23": 130, "C25": 3, "C33": 395, "C35": 2, "C44": 92, "C46": -2, "C55": 89, "C66": 130}, "band_gap_eV": {"r²SCAN": 4.47, "HSE06": 5.63, "PBEsol": 3.93}, "gap_under_pressure_meV_per_GPa": {"r²SCAN": 13.0, "HSE06": 10.9, "PBEsol": 14.0}}, "lowest_form": {"charge": 2, "net_spin_μB": 0, "structure_in_r²SCAN": {"point_group_within_0.1_Å": "1", "in_words": "One Mg lies between the sites, with 6 O at 1.88 to 2.09 Å, 2 Hf at 2.63 to 2.71 Å and 1 Zr at 2.73 Å. The host's other largest moves are O by 0.50 Å, Zr by 0.34 Å and Hf by 0.32 Å.", "nearest_atoms_Å": ["Mg 0.00 0.00 0.00", "O -1.29 -0.92 -1.01", "O 1.15 1.23 1.01", "O 0.61 1.23 -1.45", "O 0.11 -1.39 1.46", "O -1.39 1.26 0.93", "O 1.36 -1.34 -0.84", "Hf 2.61 0.25 -0.20", "Hf -0.39 -2.67 -0.25", "Zr -0.68 0.10 2.64"]}, "Bader_charges_and_volumes_in_r²SCAN": "Mg +1.72 e and 4.0 Å³; the perfect host's Hf +2.73 e and 9.8 Å³; the perfect host's O -1.36 e and 12.0 Å³; the perfect host's Zr +2.70 e and 9.9 Å³", "elastic_dipole_eV": {"r²SCAN": [30.7, 14.0, 16.4, -1.7, -3.7, 1.4], "HSE06": [32.0, 13.9, 17.1, -1.7, -4.0, 1.2], "PBEsol": [27.2, 13.2, 15.1, -1.4, -3.6, 1.6]}, "relaxation_volume_Å3": {"r²SCAN": 15.6, "HSE06": 16.3, "PBEsol": 13.9}, "relaxation_volume_with_the_Fermi_level_at_the_conduction_band_Å3": {"r²SCAN": 19.8, "HSE06": 19.8, "PBEsol": 18.3}}, "saddle": {"charge": 2, "net_spin_μB": 0, "structure_in_r²SCAN": {"point_group_within_0.1_Å": "1", "in_words": "One Mg lies between the sites, with 3 O at 1.80 to 1.83 Å, 1 O at 2.07 Å and 1 Hf at 2.48 Å. The host's other largest moves are Hf by 0.48 Å, O by 0.44 Å, Zr by 0.43 Å and O by 0.37 Å.", "nearest_atoms_Å": ["Mg 0.00 0.00 0.00", "O -1.27 1.17 0.53", "O 1.66 0.49 0.53", "O -0.15 -1.75 -0.49", "O 0.17 0.87 -1.87", "Hf 1.29 -0.89 -1.92", "Zr -2.28 -0.61 1.17"]}, "Bader_charges_and_volumes_in_r²SCAN": "Mg +1.69 e and 4.2 Å³", "elastic_dipole_eV": {"r²SCAN": [29.0, 10.4, 14.8, 10.6, -5.5, 0.2], "HSE06": [29.7, 10.9, 15.7, 10.6, -6.2, 0.0], "PBEsol": [27.7, 10.1, 13.2, 10.4, -4.7, 0.2]}, "relaxation_volume_Å3": {"r²SCAN": 14.0, "HSE06": 14.7, "PBEsol": 12.8}, "relaxation_volume_with_the_Fermi_level_at_the_conduction_band_Å3": {"r²SCAN": 18.1, "HSE06": 18.2, "PBEsol": 17.2}}, "hop": {"largest_moves_between_its_ends": "Mg by (1.6, 0.0, 2.5) Å", "barrier_eV": {"r²SCAN": 2.46, "HSE06": 2.51, "PBEsol": 2.32}, "migration_dipole_eV": {"r²SCAN": [-1.7, -3.6, -1.6, 10.6, -1.8, 0.2], "HSE06": [-2.3, -3.1, -1.4, 10.6, -2.2, 0.0], "PBEsol": [0.4, -3.1, -1.9, 10.4, -1.1, 0.2]}, "migration_volume_Å3": {"r²SCAN": -1.7, "HSE06": -1.6, "PBEsol": -1.1}, "slopes_of_the_barrier": {"meV_per_%_of_biaxial_strain": {"(0 0 1)": {"r²SCAN": 44, "HSE06": 45, "PBEsol": 15}}, "meV_per_%_of_strain_under_uniaxial_stress": {"[1 0 0]": {"r²SCAN": 4, "HSE06": 12, "PBEsol": -18}}}, "classical_rates_with_an_assumed_prefactor_of_1e13_per_s": {"at_400_°C": {"log10_of_hops_per_s": {"r²SCAN": -5.4, "HSE06": -5.8, "PBEsol": -4.3}, "factor_at_1_GPa_of_pressure": {"r²SCAN": 1.2, "HSE06": 1.2, "PBEsol": 1.1}, "range_of_the_methods_in_decades": 1.5}}}, "agreement_of_the_methods": "Each of the defect's volumes and slopes has 3 methods. Of the 7 that aren't close to zero, they differ on the sign of 1 (the uniaxial slope for the barrier on [1 0 0]), and their range is a median 15% of the largest size. A repeat with r²SCAN in VASP gave no value of the migration volume. Its relaxation didn't finish.", "series_in_r²SCAN": {"hydrostatic_pressure": {"volume_change_%": [-1.5, 0.0, 1.5], "pressure_GPa": [3.35, 0.0, -3.07], "lowest_form": {"mean_distance_from_Mg_to_its_6_nearest_O_Å": [2.004, 2.006, 2.01]}, "saddle": {"mean_distance_from_Mg_to_its_3_nearest_O_Å": [1.806, 1.813, 1.821]}, "barrier_eV": [2.428, 2.457, 2.497]}, "biaxial_strain_on_(0 0 1)": {"strain_%": [-2.0, -1.0, 0.0, 1.0, 2.0], "stress_GPa": [-10.07, -4.84, 0.0, 4.34, 8.03], "volume_change_per_unit_strain": 1.4, "lowest_form": {"mean_distance_from_Mg_to_its_6_nearest_O_Å": [2.004, 2.005, 2.006, 2.01, 2.016]}, "saddle": {"mean_distance_from_Mg_to_its_3_nearest_O_Å": [1.804, 1.807, 1.813, 1.823, 1.836]}, "barrier_eV": [2.343, 2.412, 2.457, 2.507, 2.574]}, "uniaxial_stress_along_[1 0 0]": {"strain_%": [-1.0, 0.0, 1.0], "stress_GPa": [-3.23, 0.0, 3.01], "volume_change_per_unit_strain": 0.53, "lowest_form": {"mean_distance_from_Mg_to_its_6_nearest_O_Å": [2.009, 2.006, 2.004]}, "saddle": {"mean_distance_from_Mg_to_its_3_nearest_O_Å": [1.81, 1.813, 1.817]}, "barrier_eV": [2.461, 2.457, 2.471]}}, "run_times": ["r²SCAN relaxation and search for lower states of the perfect supercell, in our DFT code (144 atoms): 185 s on 8 vCPUs (AMD EPYC).", "r²SCAN relaxation and search for lower states, in our DFT code (145 atoms): 250 s on 8 vCPUs (AMD EPYC).", "r²SCAN relaxations and searches for lower states under strain of the perfect supercell, in our DFT code, 3 runs (144 atoms): 378 to 863 s each on 8 vCPUs (AMD EPYC).", "r²SCAN relaxations and searches for lower states under strain, in our DFT code (145 atoms): 2,584 s on 8 vCPUs (Intel Xeon).", "r²SCAN saddle search and search for lower states, in our DFT code (145 atoms): 780 s on 8 vCPUs (AMD EPYC).", "r²SCAN saddle searches and searches for lower states under strain, in our DFT code (145 atoms): 1,941 s on 8 vCPUs (AMD EPYC).", "HSE06 relaxation and search for lower states of the perfect supercell, in our DFT code (144 atoms): 38 s on one H100.", "HSE06 relaxation and search for lower states, in our DFT code (145 atoms): 49 s on one H200.", "HSE06 saddle search and search for lower states, in our DFT code (145 atoms): 50 s on one H200.", "PBEsol relaxation and search for lower states of the perfect supercell, in our DFT code (144 atoms): 92 s on 8 vCPUs (AMD EPYC).", "PBEsol relaxation and search for lower states, in our DFT code (145 atoms): 130 s on 8 vCPUs (AMD EPYC).", "PBEsol saddle search and search for lower states, in our DFT code (145 atoms): 141 s on 8 vCPUs (AMD EPYC)."]}